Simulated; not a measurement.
{"formula": "YScAu2", "space_group": "P4/mmm", "property": "orbital make-up of the electronic states", "method": {"name": "r²SCAN, with Löwdin's projections of the states", "program": "our DFT code", "known_error": "In our tests on 61 crystals, our DFT code and VASP agreed within 0.05 eV on a centre and 1 point on a share nine times in ten, but another choice of orbitals often changes a share by 10 to 60% of itself, and typically moves a centre by 0.1 eV, or by 0.3 for an early metal's d and 0.7 for a metal's p."}, "notes": ["Our DFT code projects the states on free atoms' orbitals, made orthogonal by Löwdin's method, and our own script averages over energy, so counts and shares are approximate.", "A shell's centre is the mean energy of the middle 80% of its filled states, over all its element's atoms, and its marks are the means around their 10% and 90% points. Its count includes its share of the bonds, so a formally empty shell has one too.", "Energies are from the Fermi level, and states are counted down to −12 eV, or −17 for Y 4d and Sc 3d. A shell may have gaps between its marks, so its centre is a mean and needn't be a level. Weight in a distant band can pull a mark far out, and the centre too.", "Densities of states are of both spins, and are converged to about 5%, except beside narrow peaks and in dips. Those at the Fermi level are averaged over about 0.1 eV, so beside a steep edge they take in its tail.", "The rest of the states lies in shells that aren't named, such as most elements' outer s, or in no orbital, as between the atoms. Most metals' empty p shells aren't projected on, so their neighbours' counts and shares take in part of that weight.", "The d shells of Y and Sc are wide enough to take in part of the neighbours' states, so their weight in the filled states and at the Fermi level can be too high.", "These states are calculated without spin–orbit coupling, which would split Au 5d."], "structure": {"cell": {"a": 3.463, "c": 7.049}, "sites": [["Y", "1a", 0, 0, 0], ["Sc", "1b", 0, 0, 0.5], ["Au", "2h", 0.5, 0.5, 0.2766]], "relaxed_in": "r²SCAN", "starting_structure": "a calculated one from the Alexandria database"}, "values": {"filled_shells": {"Y 4d": {"electrons_per_atom": 2.2, "centre_eV": -2.51, "lower_mark_eV": -5.7, "upper_mark_eV": -0.3}, "Sc 3d": {"electrons_per_atom": 1.9, "centre_eV": -2.44, "lower_mark_eV": -5.8, "upper_mark_eV": -0.2}, "Au 5d": {"electrons_per_atom": 9.6, "centre_eV": -5.1, "lower_mark_eV": -5.9, "upper_mark_eV": -4.1}}, "states_at_the_fermi_level_per_eV_per_atom": 0.6, "mean_states_per_eV_per_atom_in_ranges_from_the_fermi_level": {"−1.5 to 0 eV": 0.57, "−0.3 to 0 eV": 0.62, "0 to 0.3 eV": 0.61, "0 to 1.5 eV": 0.94}, "shares_at_the_fermi_level_percent": {"Sc 3d": 32, "Y 4d": 30, "Au 5d": 6, "the rest": 32}, "states_at_the_fermi_level_per_eV_per_atom_of_its_element": {"Y 4d": 0.72, "Sc 3d": 0.77, "Au 5d": 0.078}}, "ground_state": {"method": "r²SCAN", "program": "our DFT code", "energy_above_hull_meV_per_atom": 28, "magnetic_order": "none"}, "notes_on_the_results": {"notes": ["Within 1.5 eV of the Fermi level the density of states, per eV and atom and averaged over about 0.1 eV, is highest (1.56) at +0.90 eV. It stays above half of that from +0.38 to +1.03 eV. Within 1.5 eV of the Fermi level it is lowest (0.30) at the lower end of that range."]}, "run_times": {"this_property": ["Our DFT code, r²SCAN single point with density of states (4 atoms, 500 k-points, 3,610-point k-mesh for the density of states): 21 s on 4 vCPUs (AMD EPYC)."]}}